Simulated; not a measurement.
{"property": "capture of carriers at a defect's level", "host": "α-quartz SiO₂", "formula": "SiO2", "space_group": "P3_221", "defect": "C on a site of O next to Zr on a site of Si", "symbol": "C_O–Zr_Si", "level": "(+3/+2)", "method": "Every value is calculated by DFT, and not measured, in our plane-wave PAW DFT code. Each is under its method's name: the screened hybrid HSE06; DD-r²SCAN, which is r²SCAN with a share of 1/ε∞ = 0.417 of unscreened exact exchange; the middle-range hybrid HISS; or plain r²SCAN, whose gap is too narrow. The cell has 144 sites, on r²SCAN's lattice, with one mean-value k-point and smooth cutoffs centred on 510 eV (HSE06 and HISS) and 540 eV (DD-r²SCAN and r²SCAN). Each charge's start came from a search of many sites, shapes and spins in r²SCAN and HSE06, on an earlier build. HSE06 relaxed those starts. To find two states that a downhill path joins, one charge's structure is then given the other charge and relaxed. Each method relaxed both states at those spins, and followed each along the line through the minima, with closed shells kept unpolarised. Lower electronic states were searched for at both minima's structures, and not at the other points. The points take a looser SCF tolerance than the default, which moved a test's energy by under 0.2 meV. Where the carrier leaves its orbital on the defect, the difference of the two curves is extended as a straight line. Levels have Kumagai and Oba's correction (Phys. Rev. B 89, 195205), and count from that method's own band edges. The ions beyond the cell are added, as a second vibration that a point charge displaces, to the relaxation energies, Huang–Rhys factors, light, barriers and cross-sections. Cross-sections follow Alkauskas, Yan and Van de Walle (Phys. Rev. B 90, 075202), on each method's anharmonic curves. All take HSE06's electron–phonon coupling with the bands within 26 meV of the edge, uncorrected for the cell's charge, and a point charge's Sommerfeld factor at HSE06's harmonic mean mass. That analysis is by our own code. There is no spin–orbit coupling, dispersion term, vibrational entropy or narrowing of the gap by vibrations.", "lab_check": {"result": "This kind missed most of the marks that were set before it was compared with measurements. Only its levels passed. The figures are HSE06's, mostly for Si, Ge and GaN, and no gate oxide or silicon nitride was checked.", "levels": "Passed in HSE06 and DD-r²SCAN, and missed in the other two. 55 of 57 were found, and missed by 0.13 eV on average (10% of the gap), and by up to 0.67. DD-r²SCAN's missed by 0.13, HISS's by 0.18 and r²SCAN's by 0.28. Differences within a host missed by 0.14 eV, which is 90% of their mean size, though those over 0.2 eV had the right sign in 93% of pairs. The only three in oxides (Ga₂O₃ and ZnO) were all about 0.4 eV too shallow (34 to 71% of their depth). HSE06's gaps of GaN and AlN are 8% too narrow, and the other hybrids' 5 to 16% too wide. Oxides' gaps may be further off.", "relaxation_energies": "Missed. 20 were too large by 0.17 eV on average (53% of the measured mean), as an offset and not a factor, and the other hybrids' were larger still. In GaN about 0.07 eV of that comes from how the measured ones are defined. Changes within a host were good to 28%, and those over 0.1 eV had the right sign in 96% of pairs. Ten phonon energies were 37% too low, largely as they leave out the ions beyond the cell.", "light": "Missed. All 16 energies were too low, by 0.45 eV on average (17%; DD-r²SCAN's missed by 12% and HISS's by 11%) and by up to 1.3 in ZnO, though changes over 0.2 eV within a host all had the right sign. Ten widths in GaN were within 11% on average, but their order was unreliable.", "cross_sections": "Missed badly. 30 of 44 got a value. The 16 that release under three times their relaxation energy were off by a median factor of 10, and by up to 10⁵. The other 14 were off by a median factor of about 6,000, and by up to 10¹⁰ or more, nearly all too low, as were all 7 at attractive centres.", "barriers": "Missed. The cross-sections' own had a value for only 11, which missed by 0.02 eV on average, or as much as their size. Of the 16 classical barriers on the curves, 8 were under 0.1 eV, and the rest were 0.12 to 2.3 eV. So a high barrier or a small cross-section here doesn't show that the real capture is slow."}, "known_error": "A random sample, of 69 levels of 25 defects, was repeated in HSE06 in a cell about twice as large, at one k-point. In gaps over 2 eV the levels moved by 0.3% of the gap on average, the relaxation energies by 1.5% of their mean and the barriers by 5% of theirs. In narrower gaps those were 1.3%, 7% and 27%, the last mostly in a few cases. Cross-sections typically moved under twofold, but at worst by over 10⁵ (in Ge). By the later, fuller set of those repeats, about one in nine distances between the minima, and one in seven Huang–Rhys factors, moved by 10% or more. Searching 26 crossings in all coordinates changed their barriers by about 20% of their mean, and lowered 5 by over 0.1 eV. In a small cell, VASP's HSE06 repeated 172 sums of the two relaxation energies to 0.3% of their mean in the wider gaps, and to 0.5% in the narrower. In one more it ended in another electronic state, and was 55% higher. A barrier that rests on an extended curve is rough. Searching 61 defects again, with three times the random moves, found a lower state at 7 of their 183 stable charges (4%).", "definitions": "Q is the mass-weighted distance along the straight line from the higher charge's minimum (x = 0) to the lower's (x = 1). A charge's relaxation energy is its energy at the other's structure above its own minimum. Its phonon energy is from the cell's curvature along Q about that minimum, and its Huang–Rhys factor counts the phonons in its relaxation. A barrier on the curves is the least classical energy at which the two states meet, with the carrier at its band's edge. Tunnelling or a crossing off the line can make a real activation energy far lower, and a repulsive centre's field adds to it. Marcus's is (released − λ)²/4λ, for the mean relaxation energy λ, where the two are within twofold. A capture is inverted if it releases more than the final charge's relaxation energy. Light's energies are vertical ones, between the level and that band's edge. They're given where they lie in the gap and both charges keep the carrier on the defect, and don't show that it glows. A width is at half height, for a Gaussian. It takes one vibration along the line for all those in the cell, and so is narrower than they would give wherever soft and stiff ones both take part. A cross-section is for direct capture by many phonons alone, into one final structure, and is the coefficient over √(3kT/m), with the density-of-states mass. It leaves out capture through excited or hydrogen-like states, other vibrations, Auger capture and light, so a real one can be far larger. The carrier is taken to be in its band, though many oxides trap holes by themselves. A host's atom between the sites, with an empty site beside it, has sometimes just swung aside by about 1 Å, with its bonds whole. A small v is a vacancy.", "notes_with_values_in_HSE06_unless_they_name_another_method": ["Some of these results are doubtful; see the notes after them."], "band_gap_eV": {"HSE06": 7.82, "DD-r²SCAN": 10.58, "HISS": 8.97, "r²SCAN": 6.61}, "level_above_valence_band_eV": {"HSE06": 0.73, "DD-r²SCAN": 2.36, "HISS": 1.32, "r²SCAN": -0.01}, "distance_between_the_minima_u½Å": {"HSE06": 2.99, "DD-r²SCAN": 3.3, "HISS": 3.13, "r²SCAN": 2.81}, "longest_move_of_an_atom_Å": {"HSE06": 0.17, "DD-r²SCAN": 0.18, "HISS": 0.18, "r²SCAN": 0.16}, "part_of_each_relaxation_energy_from_ions_beyond_the_cell_eV": 0.33, "states": [{"charge": 3, "net_spin_μB": 1, "structure_in_HSE06": "One C lies 0.94 Å from a 2-fold site of O, with 1 O at 1.19 Å, 1 Si at 2.03 Å and 1 Zr at 2.41 Å. One Zr lies between the sites, with 5 O at 1.86 to 2.49 Å and 1 C at 2.41 Å. A 4-fold site of Si is empty, 1.44 Å from the C and 1.80 Å from the Zr. Those two atoms are 2.41 Å apart.", "relaxation_energy_eV": {"HSE06": 1.43, "DD-r²SCAN": 1.61, "HISS": 1.57, "r²SCAN": 1.26}, "phonon_energy_meV": {"HSE06": 32, "DD-r²SCAN": 31, "HISS": 32, "r²SCAN": 32}, "Huang_Rhys_factor": {"HSE06": 37.0, "DD-r²SCAN": 45.0, "HISS": 42.0, "r²SCAN": 32.0}}, {"charge": 2, "net_spin_μB": 0, "structure_in_HSE06": "One C lies 0.82 Å from a 2-fold site of O, with 1 O at 1.26 Å, 1 Si at 1.91 Å and 1 Zr at 2.24 Å. One Zr lies between the sites, with 5 O at 1.87 to 2.60 Å and 1 C at 2.24 Å. A 4-fold site of Si is empty, 1.40 Å from the C and 1.70 Å from the Zr. Those two atoms are 2.24 Å apart.", "relaxation_energy_eV": {"HSE06": 1.56, "DD-r²SCAN": 1.71, "HISS": 1.67, "r²SCAN": 1.45}, "phonon_energy_meV": {"HSE06": 35, "DD-r²SCAN": 34, "HISS": 35, "r²SCAN": 35}, "Huang_Rhys_factor": {"HSE06": 38.0, "DD-r²SCAN": 43.0, "HISS": 41.0, "r²SCAN": 34.0}}], "electron_capture": {"reaction": "C_O–Zr_Si(+3) + e⁻ → C_O–Zr_Si(+2)", "centre": "attractive", "energy_released_eV": {"HSE06": 7.09, "DD-r²SCAN": 8.22, "HISS": 7.65, "r²SCAN": 6.61}, "barrier_on_the_curves_eV": {"HSE06": "over 2.5", "DD-r²SCAN": "over 2.5", "HISS": "over 2.5", "r²SCAN": "over 2.5"}, "Marcus's_barrier_eV": {"HSE06": "over 2.5", "DD-r²SCAN": "over 2.5", "HISS": "over 2.5", "r²SCAN": "over 2.5"}, "emitted_light_eV": {"HSE06": 5.54, "DD-r²SCAN": 6.51, "HISS": 5.97, "r²SCAN": 5.17}, "its_width_at_0_K_eV": {"HSE06": 0.67, "DD-r²SCAN": 0.68, "HISS": 0.69, "r²SCAN": 0.66}, "absorbed_light_that_frees_the_carrier_eV": {"DD-r²SCAN": 9.84}, "doubts_on_the_cross_section": "In HSE06 the capture releases over three times its relaxation energy, where one vibration gives far too little, and other routes usually take over. An attractive centre often captures much faster through its hydrogen-like states.", "direct_multiphonon_cross_section_at_300_K_cm²": {"HSE06": "under 1e-24", "DD-r²SCAN": "under 1e-24", "HISS": "under 1e-24", "r²SCAN": "under 1e-24"}, "in_HSE06": {"coupling_eV_per_u½Å": 0.0047, "coupling_taken_at": "C_O–Zr_Si(+2)", "Sommerfeld_factor_at_300_K": 76.0}}, "hole_capture": {"reaction": "C_O–Zr_Si(+2) + h⁺ → C_O–Zr_Si(+3)", "centre": "repulsive", "energy_released_eV": {"HSE06": 0.73, "DD-r²SCAN": 2.36, "HISS": 1.32, "r²SCAN": -0.01}, "barrier_on_the_curves_eV": {"HSE06": 0.09, "HISS": 0.01}, "Marcus's_barrier_eV": {"HSE06": 0.1, "DD-r²SCAN": 0.07, "HISS": 0.01, "r²SCAN": 0.34}, "emitted_light_eV": {"DD-r²SCAN": 0.75}, "absorbed_light_that_frees_the_carrier_eV": {"HSE06": 2.29, "DD-r²SCAN": 4.07, "HISS": 3.0, "r²SCAN": 1.44}, "no_cross_section": "No usable electron–phonon coupling was obtained."}, "agreement_between_methods": {"the_level_lies": {"in the gap's lower half": "HSE06, DD-r²SCAN and HISS", "outside the gap": "r²SCAN"}, "the_lower_barrier_on_the_curves_is": {"the hole's": "HSE06, DD-r²SCAN, HISS and r²SCAN"}, "the_electron's_capture_is": {"inverted": "HSE06, DD-r²SCAN, HISS and r²SCAN"}, "the_hole's_capture_is": {"not inverted": "HSE06, HISS and r²SCAN", "inverted": "DD-r²SCAN"}, "range_of_λ_among_the_hybrids_as_percent_of_its_mean": 11}, "atoms_in_HSE06": {"orbital_that_takes_the_carrier": "By Löwdin's projections at x = 0.5 and one k-point, which can make like atoms differ, it has 46% on C1 (mostly p), 18% on O1 (mostly p), 14% on Zr1 (mostly d) and 6% on Si1 (mostly p), and 0% on the half of the atoms that is furthest from the defect.", "bonds_and_near_distances_that_change_most_Å_from_+3_to_+2": ["C1–Zr1 2.412 → 2.245", "Si2–O1 1.885 → 1.735", "Si1–C1 2.030 → 1.915", "O4–Zr1 2.165 → 2.274", "Zr1–O1 3.117 → 3.009", "O5–Zr1 2.494 → 2.600"], "columns": "atom | place at x = 0, in Å from the defect's middle | move to x = 1, in Å | moments at x = 0 and 1, in μB | Bader charges likewise", "nearest_atoms": ["C1 | 0.36 -1.10 0.21 | -0.12 0.06 -0.01 | 0.45 0.00 | 0.48 -0.05", "Zr1 | -0.91 0.79 -0.58 | 0.05 0.01 0.11 | 0.13 0.00 | 2.64 2.60", "O1 | 1.08 -0.89 1.14 | -0.07 0.01 0.05 | 0.21 0.00 | -1.25 -1.33", "O2 | 0.89 1.09 -1.18 | 0.03 0.02 0.02 | 0.02 0.00 | -1.41 -1.43", "O3 | -0.67 1.60 1.08 | 0.05 0.08 0.08 | 0.00 0.00 | -1.39 -1.42", "Si1 | -0.29 -2.23 -1.35 | 0.07 -0.01 0.13 | 0.07 0.00 | 3.27 3.23", "O4 | -1.47 2.26 -2.07 | 0.00 -0.01 -0.04 | 0.01 0.00 | -1.62 -1.65", "O5 | -1.43 -1.21 -1.98 | 0.03 -0.06 0.03 | 0.00 0.00 | -1.65 -1.65", "Si2 | 2.05 -2.03 2.28 | -0.12 0.06 -0.11 | 0.02 0.00 | 3.32 3.33"]}, "curves_in_HSE06": {"columns": "x | Q in u½Å | the cell's energy in eV above its own minimum, of C_O–Zr_Si(+3) | of C_O–Zr_Si(+2). Brackets mark a point that the curve leaves out, as one charge's electrons are changing their state there or before it, and a dash one that wasn't obtained.", "points": ["-1.61 | -4.83 | 2.584 | 7.014", "-1.17 | -3.50 | 1.390 | 5.127", "-0.76 | -2.26 | 0.593 | 3.518", "-0.36 | -1.08 | 0.137 | 2.193", "0.00 | 0.00 | 0.000 | 1.224", "0.25 | 0.75 | 0.067 | 0.703", "0.50 | 1.50 | 0.272 | 0.319", "0.75 | 2.24 | 0.614 | 0.081", "1.00 | 2.99 | 1.096 | 0.000", "1.33 | 3.98 | 1.931 | 0.147", "1.66 | 4.98 | (2.769) | 0.608", "2.00 | 5.99 | – | 1.407", "2.35 | 7.03 | – | 2.606"]}, "host_crystal": {"primitive_cell_Å": ["4.9192 0.0000 0.0000", "-2.4596 4.2602 0.0000", "0.0000 0.0000 5.4160"], "supercell_matrix": [[-2, 1, 0], [-2, -3, 0], [2, 1, 2]], "nearest_image_Å": 13, "means_over_directions_in_r²SCAN": {"optical_permittivity": 2.4, "static_permittivity": 4.5, "mean_longitudinal_optical_phonon_meV": 124}, "masses_of_one_band_and_valley_in_HSE06": {"electron": {"density_of_states": 0.49, "harmonic_mean": 0.49}, "hole": {"density_of_states": 4.2, "harmonic_mean": 3.0}}}, "notes_on_the_results": {"notes_with_values_in_HSE06_unless_they_name_another_method": ["This C_O–Zr_Si(+3) lies 0.40 eV above the lowest that was found at that charge, and so is metastable. The level between the two charges' lowest states is at 1.13 eV from the valence band's edge.", "In C_O–Zr_Si(+3), Zr has left its site.", "In C_O–Zr_Si(+2), Zr has left its site.", "In HSE06, DD-r²SCAN, HISS and r²SCAN the charge correction of C_O–Zr_Si(+3) is large or fits poorly, so the level is less sure.", "In r²SCAN the level lies outside the gap, so one of the two charges would give up its carrier to a band.", "A level that involves a strongly relaxed state can depend on the cell. "]}, "run_times": ["HSE06 relaxation and search for lower electronic states in our DFT code, 4 runs (144 atoms): 19 to 22 s each on one H100.", "HSE06 in our DFT code: both charges' relaxations, the points of both curves, and the searches for lower electronic states (144 atoms): 181 s on one H100.", "HSE06 relaxation of the perfect supercell, and band edges in the primitive cell, in our DFT code (144 atoms): 15 s on one H200.", "HSE06 electron–phonon couplings with the band edges in our DFT code (144 atoms): 105 s on one H100.", "DD-r²SCAN in our DFT code: both charges' relaxations, the points of both curves, and the searches for lower electronic states (144 atoms): 273 s on one H100.", "DD-r²SCAN relaxation of the perfect supercell, and band edges in the primitive cell, in our DFT code (144 atoms): 14 s on one H200.", "HISS in our DFT code: both charges' relaxations, the points of both curves, and the searches for lower electronic states (144 atoms): 212 s on one H100.", "HISS relaxation of the perfect supercell, and band edges in the primitive cell, in our DFT code (144 atoms): 24 s on one H200.", "r²SCAN in our DFT code: both charges' relaxations, the points of both curves, and the searches for lower electronic states (144 atoms): 710 s on 32 vCPUs (AMD EPYC 9755).", "r²SCAN relaxation of the perfect supercell, and band edges in the primitive cell, in our DFT code (144 atoms): 10 s on 32 vCPUs (AMD EPYC)."]}